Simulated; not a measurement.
{"formula": "Ca2Pt4Ge3As", "space_group": "P-4m2", "property": "Bader charges", "method": {"name": "r²SCAN, with Bader's analysis of the density", "program": "our DFT code", "known_error": "In our tests on over 100 crystals, our DFT code's and VASP's mean charges of an element differed by 0.01 e in the median, and by about 0.3 e at most, in perchlorates, where our DFT code's match a calculation with all the electrons."}, "notes": ["Sites are numbered by element in the order of the structure's list, and are given only where an element's atoms differ by 0.05 e or more.", "A Bader charge is not an oxidation state: in a salt it's usually smaller, and in an alloy it also counts how the atoms share the space.", "Our own script averages the atoms' charges, and gives any maximum of the density on a bond between two like atoms of a non-metal or metalloid to those atoms.", "Electrons between the atoms, as in an electride, count as an atom's unless the density has a maximum there.", "The values leave out spin–orbit coupling."], "values": {"mean_charges_e": {"Ca": 1.47, "Pt": -1.0, "Ge": 0.37, "As": -0.04}, "charges_of_unlike_sites_e": {"Pt1": -0.91, "Pt2": -0.9, "Pt3": -1.09}, "mean_basin_volumes_Å3": {"Ca": 13.7, "Pt": 24.0, "Ge": 16.2, "As": 18.3}}, "structure": {"cell": {"a": 4.396, "c": 9.845}, "sites": [["Ca", "2g", 0, 0.5, 0.2532], ["Pt", "1a", 0, 0, 0], ["Pt", "1b", 0.5, 0.5, 0], ["Pt", "2g", 0, 0.5, 0.6255], ["Ge", "1c", 0.5, 0.5, 0.5], ["Ge", "2g", 0, 0.5, 0.8749], ["As", "1d", 0, 0, 0.5]], "relaxed_in": "r²SCAN", "starting_structure": "a calculated one from the Alexandria database"}, "ground_state": {"method": "r²SCAN", "program": "our DFT code", "energy_above_hull_meV_per_atom": 51, "magnetic_order": "none"}, "run_times": {"this_property": ["Our DFT code, r²SCAN single point with Bader charges (10 atoms, 486 k-points): 56 s on 4 vCPUs (AMD EPYC)."]}}